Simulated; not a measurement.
{"formula": "NiIrCu2", "space_group": "P4mm", "property": "Mössbauer parameters", "of": {"nucleus": "193Ir"}, "method": {"name": "r²SCAN", "program": "dft", "known_error": "These runs use the DFT code's usual PAW data, as the ground state did."}, "notes": ["The hyperfine field rests on the calculated magnetic order, leaves out its orbital and dipolar parts, which can be as large, and isn't given as a value. It has hardly been tested at this nucleus, and may be several times off.", "Spin–orbit coupling is left out, which can move the gradients at and beside Ir. In our tests it moved some heavy elements' by next to nothing, and Bi's in Bi₂Se₃ by over half.", "The gradients are those of the magnetic state, whose order, uneven filling of the orbitals or slight distortion can give a site a gradient or an asymmetry that the structure's symmetry forbids.", "The remaining notes are on the crystal's structure and ground state.", "The magnetic orders were compared without spin–orbit coupling, which is strong on Ir, and can change which is lowest.", "r²SCAN can give a metal moments that are too large, or that the real one lacks, and can choose the wrong order."], "caution": "The crystal's structure or ground state is in some doubt; see the notes after the results.", "structure": {"cell": {"a": 2.654, "c": 6.857}, "sites": [["Ni", "1a", 0, 0, 0], ["Ir", "1b", 0.5, 0.5, 0.2491], ["Cu", "1a", 0, 0, 0.5202], ["Cu", "1b", 0.5, 0.5, 0.7606]], "relaxed_in": "r²SCAN", "starting_structure": "a calculated one from the Alexandria database"}, "values": {"sites": {"Ir": {"isomer_shift_mm_per_s": 0.4, "quadrupole_splitting_mm_per_s": 0.35, "Vzz_1e21_V_per_m2": 2.29, "asymmetry": 0, "Vzz_axis": "along c", "contact_hyperfine_field_T": null}}}, "ground_state": {"method": "r²SCAN", "program": "dft", "energy_above_hull_meV_per_atom": 83, "magnetic_order": "ferromagnetic", "kind_of_order_is_decided_in_this_method": false}, "notes_on_the_results": {"notes": ["The parameters are for atoms at rest. Velocities are for the γ ray of 73 keV. The splitting has the sign of eQVzz, for the ground level's tabulated quadrupole moment Q of +751 mb (Stone, IAEA, INDC(NDS)-0833, 2021).", "At Ir the calculation gives a contact hyperfine field of −29.4 T, counted as positive along the crystal's net spin moment.", "By Löwdin's projections in the DFT code, Ir's d orbitals hold 8.05 electrons, and dxy + dx²−y² − (dxz + dyz)/2 − dz² is −0.18, with z along the axis of Vzz. These counts move charge from anions to cations, so they compare only between sites with like neighbours, and to about 0.03 electron. A positive imbalance makes Vzz more positive, but uneven p orbitals, which aren't counted, often outweigh it.", "The isomer shift is against Ir metal, from the density at the nucleus by a straight line that is fitted to the measured shifts of 7 sites. So few sites make the known error itself unsure, and five of them are complex ions, which we calculated in salts of our own choice.", "The remaining notes are on the crystal's structure and ground state.", "The magnetic order is undecided, since the lowest states are too close to rank with confidence."]}, "run_times": {"this_property": ["r²SCAN single point with electric field gradients (4 atoms, 21,142 k-points, spin-polarised): 71 s on 16 vCPUs (Intel Xeon).", "r²SCAN single point with electric field gradients on a coarser k-mesh as a check (4 atoms, 7,744 k-points, spin-polarised): 4.7 min on 4 vCPUs (Intel Xeon).", "r²SCAN single point (4 atoms, 4,332 k-points, spin-polarised): 4.0 min on 4 vCPUs (Intel Xeon).", "Together these used 54 vCPU-minutes."]}}